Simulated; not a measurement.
{"formula": "Pt2AuZn5", "space_group": "I4/mmm", "property": "plasma frequency and Fermi velocity", "method": {"name": "r²SCAN", "program": "The DFT code and BoltzTraP2 26.3.1", "known_error": "In our tests on 28 metals, its plasma frequencies missed the measured ones by 13% in the median and were mostly too high, most of all in the magnets Fe and FeSn, at 1.7 and 2.6 times the measured."}, "notes": ["BoltzTraP2 interpolated the bands from 153 irreducible k-points. The sums over the Fermi surface are at 300 K, without spin–orbit coupling. The plasma frequency is Drude's, unscreened. All electrons are taken to have one mean free path λ, which isn't calculated. Correlations that make electrons heavier are left out."], "structure": {"cell": {"a": 4.557, "c": 11.268}, "sites": [["Pt", "4e", 0, 0, 0.2618], ["Au", "2a", 0, 0, 0], ["Zn", "2b", 0, 0, 0.5], ["Zn", "8g", 0, 0.5, 0.1287]], "relaxed_in": "r²SCAN", "starting_structure": "a calculated one from the Alexandria database"}, "values": {"plasma_frequency_eV": 7.5, "rms_fermi_velocity_1e5_m_per_s": 10.6, "resistivity_times_mean_free_path_1e-16_ohm_m2": 9.52, "lowest_plasma_frequency_eV": 6.52, "highest_plasma_frequency_eV": 7.95, "resistivity_times_mean_free_path_along_best_axis_1e-16_ohm_m2": 8.63, "resistivity_times_mean_free_path_along_worst_axis_1e-16_ohm_m2": 12.0}, "ground_state": {"method": "r²SCAN", "program": "dft", "energy_above_hull_meV_per_atom": 82, "magnetic_order": "none"}, "notes_on_the_results": {"notes": ["The plasma frequency is 7.95 eV in the ab plane and 6.52 along c, with a root mean square of 7.50. On their own k-mesh, these sums have 0.28 states per eV and atom at the Fermi level.", "The resistivity times λ is 8.63 × 10⁻¹⁶ Ω m² in the ab plane and 12.0 along c, with a harmonic mean of 9.52."]}, "run_times": {"this_property": ["r²SCAN single point with band energies, 2 runs (8 atoms, 400 k-points): 14 s (bands at 66 k-points) and 20 s (bands at 153 k-points) on 4 vCPUs (AMD EPYC).", "r²SCAN single point with band energies (8 atoms, 400 k-points, bands at 320 k-points): 9 s on 16 vCPUs (AMD EPYC).", "BoltzTraP2, band interpolation and Boltzmann transport, 2 runs (8 atoms, 5 bands): 13 s (66 irreducible k-points) and 13 s (153 irreducible k-points) on 4 vCPUs (Intel Xeon).", "Together these used 6.4 vCPU-minutes."]}}